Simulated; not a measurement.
{"formula": "Hf2CuZn16", "space_group": "R3m", "property": "optical response and colour of a metal", "method": {"name": "r²SCAN", "program": "dft", "known_error": "In our tests on 21 metals, its reflectance near 633 nm missed the measured one by 4 percentage points in the median, but by 19 to 28 in copper, TiN and AuAl₂, and in an earlier test by 38 in VN."}, "notes": ["The spectrum is that of independent particles, without local fields or spin–orbit coupling. The free electrons' damping isn't calculated, but taken as 0.1 eV. The transitions between bands are smeared by 0.1 eV, and their lifetimes, which would smooth peaks and dips, are left out.", "A reflectance is a flat surface's at normal incidence, and the colour is that of its mirror reflection in daylight. They and ε are means over polarisations. The film is free-standing and has that mean ε, and the sunlight is AM1.5G. The sphere is far smaller than the wavelength, and a value for a range is a mean over photon energy. The dip is the lowest clear local minimum from 390 to 750 nm, and its place is only rough.", "The lowest plasmon is taken as the first energy at which ε₁ rises through zero with an ε₂ under 2, or under 5 if that zero is sharp. The strongest peak of energy loss can lie far higher. Over 8 eV ε₁ often grazes zero, so the plasmon can be many eV wide, and another zero could have counted. Its energy hasn't been tested against measurement."], "structure": {"cell": {"a": 8.634, "c": 12.735}, "sites": [["Hf", "3a", 0, 0, 0], ["Hf", "3a", 0, 0, 0.3352], ["Cu", "3a", 0, 0, 0.5655], ["Zn", "3a", 0, 0, 0.7668], ["Zn", "9b", 0.1623, 0.8377, 0.15], ["Zn", "9b", 0.1639, 0.8361, 0.4995], ["Zn", "9b", 0.1728, 0.8272, 0.8498], ["Zn", "18c", 0.0341, 0.3674, 0.3326]], "relaxed_in": "r²SCAN", "starting_structure": "a calculated one from the Alexandria database"}, "values": {"unscreened_plasma_energy_of_free_electrons_eV": 4.14, "least_unscreened_plasma_energy_over_polarisations_eV": 4.04, "polarisation_of_plasmon_and_onset": "none, as they are those of the mean ε", "lowest_plasmon_eV": 13.24, "interband_onset_eV": null, "reflectance_percent": {"450 nm": 56, "550 nm": 56, "633 nm": 56, "650 nm": 55}, "permittivity_at_633_nm": {"ε1": 5.7, "ε2": 27}, "dip_in_reflectance": {"wavelength_nm": 690, "reflectance_percent": 54}, "interband_ε2": {"0.5 eV": 66, "0.75 eV": 57, "1 eV": 40, "1.25 eV": 29, "1.5 eV": 24, "2 eV": 27, "3 eV": 24, "5 eV": 7.4}, "colour_CIELAB": {"L*": 80, "a*": 0, "b*": 1, "C*": 1}, "sunlight_absorbed_by_an_opaque_piece_percent": 40, "daylight_through_a_10_nm_film_percent": 17, "width_of_hyperbolic_range_eV": 0.0, "absorption_of_a_small_sphere_in_water_um2_per_um3": {"400 to 700 nm": 10, "700 to 1350 nm": 4.9}, "mean_interband_ε2_from_800_to_2500_nm": 42}, "ground_state": {"method": "r²SCAN", "program": "dft", "energy_above_hull_meV_per_atom": 23, "magnetic_order": "none"}, "notes_on_the_results": {"notes": ["The free electrons' plasma energy is 4.14 eV (4.0 across c and 4.3 along c). The mean ε₁ first rises through zero at 1.42 eV, but with an ε₂ of 25 that is too damped to count as a plasmon. The lowest zero that is sharp, or has little loss, is the plasmon at 13.24 eV.", "The mean ε₂ of the transitions between bands is already over 1 at 0.3 eV, the lowest energy that is looked at, so no onset is given. A clear window, in which it stays under 1 just above the plasmon, is looked for only where the plasmon lies under 5 eV.", "The absorption of a small sphere of it in water has no strong, clear peak between 0.5 and 5 eV, but rises to 47 μm² per μm³ by 5 eV. The sphere's plasmon needs ε₁ near −3.5 and a small ε₂.", "From 1.35 eV to 1.44 eV, ε₁ is negative for one polarisation and positive for another. But to count as hyperbolic it has to be larger in size than ε₂ in both, and no such range is 0.05 eV wide. Within that stretch it comes nearest at 1.41 eV, where ε is −1.1 + 25i across c and 1.3 + 26i along c."]}, "run_times": {"this_property": ["r²SCAN single point with independent-particle optics (19 atoms, 200 k-points, 227 bands, k·p interpolation between the k-points): 7.4 min on 4 vCPUs (Intel Xeon)."]}}